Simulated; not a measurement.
{"formula": "Mg2Rh3Zn", "space_group": "Cmmm", "property": "orbital make-up of the electronic states", "method": {"name": "r²SCAN, with Löwdin's projections of the states", "program": "our DFT code", "known_error": "In our tests on 61 crystals, our DFT code and VASP agreed within 0.05 eV on a centre and 1 point on a share nine times in ten, but another choice of orbitals often changes a share by 10 to 60% of itself, and typically moves a centre by 0.1 eV, or by 0.3 for an early metal's d and 0.7 for a metal's p."}, "notes": ["Our DFT code projects the states on free atoms' orbitals, made orthogonal by Löwdin's method, and our own script averages over energy, so counts and shares are approximate.", "A shell's centre is the mean energy of the middle 80% of its filled states, over all its element's atoms, and its marks are the means around their 10% and 90% points. Its count includes its share of the bonds, so a formally empty shell has one too.", "In our tests against measurement (in arXiv:1505.05245 and arXiv:2007.11150), r²SCAN put the d states of Zn and Cd 1.6 to 3.2 eV too high.", "Energies are from the Fermi level, and states are counted down to −12 eV, or −17 for Zn 3d. A shell may have gaps between its marks, so its centre is a mean and needn't be a level. Weight in a distant band can pull a mark far out, and the centre too.", "Densities of states are of both spins, and are converged to about 5%, except beside narrow peaks and in dips. Those at the Fermi level are averaged over about 0.1 eV, so beside a steep edge they take in its tail.", "The rest of the states lies in shells that aren't named, such as most elements' outer s, or in no orbital, as between the atoms. Most metals' empty p shells aren't projected on, so their neighbours' counts and shares take in part of that weight."], "structure": {"cell": {"a": 4.298, "b": 12.919, "c": 3.07}, "sites": [["Mg", "4i", 0, 0.3325, 0], ["Rh", "2c", 0.5, 0, 0.5], ["Rh", "4j", 0, 0.1615, 0.5], ["Zn", "2a", 0, 0, 0]], "relaxed_in": "r²SCAN", "starting_structure": "a calculated one from the Alexandria database"}, "values": {"filled_shells": {"Rh 4d": {"electrons_per_atom": 8.8, "centre_eV": -1.8, "lower_mark_eV": -3.6, "upper_mark_eV": -0.5}, "Zn 3d": {"electrons_per_atom": 10.0, "centre_eV": -6.6, "lower_mark_eV": -6.8, "upper_mark_eV": -6.0}}, "states_at_the_fermi_level_per_eV_per_atom": 0.48, "mean_states_per_eV_per_atom_in_ranges_from_the_fermi_level": {"−1.5 to 0 eV": 1.44, "−0.3 to 0 eV": 0.82, "0 to 0.3 eV": 0.44, "0 to 1.5 eV": 0.26}, "shares_at_the_fermi_level_percent": {"Rh 4d": 69, "Zn 3d": 1, "the rest": 30}, "states_at_the_fermi_level_per_eV_per_atom_of_its_element": {"Rh 4d": 0.66, "Zn 3d": 0.027}}, "ground_state": {"method": "r²SCAN", "program": "our DFT code", "energy_above_hull_meV_per_atom": 0, "magnetic_order": "none"}, "notes_on_the_results": {"notes": ["Within 1.5 eV of the Fermi level the density of states, per eV and atom and averaged over about 0.1 eV, is highest (2.01) at −0.90 eV. It stays above half of that from −1.78 to −0.23 eV, which reaches beyond those 1.5 eV. Within 1.5 eV of the Fermi level it is lowest (0.13) at +1.20 eV."]}, "run_times": {"this_property": ["Our DFT code, r²SCAN single point with density of states (6 atoms, 972 k-points, 5,376-point k-mesh for the density of states): 19 s on 16 vCPUs (AMD EPYC)."]}}